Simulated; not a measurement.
{"formula": "Ta6PdAu", "space_group": "Pm-3", "property": "electric field gradients and quadrupole couplings", "method": {"name": "r²SCAN", "program": "dft", "known_error": "In our tests on 74 crystals, 83 quadrupole couplings of various elements lay typically 10% from the measured ones, and within 25% four times in five, though small ones can be far off."}, "notes": ["The gradients are for atoms at rest. Vzz is the tensor's principal value of largest size. A coupling is the size of eQVzz/h, for the isotope's tabulated quadrupole moment Q (Stone, IAEA, INDC(NDS)-0833, 2021).", "Spin–orbit coupling is left out, which can move the gradients at and beside Ta and Au. In our tests it moved some heavy elements' by next to nothing, and Bi's in Bi₂Se₃ by over half."], "values": {"sites": {"Ta": {"Vzz_1e21_V_per_m2": 10.3, "asymmetry": 0.51, "Vzz_axis": "along ⟨100⟩ (towards a neighbouring Ta)", "isotope": "181Ta", "quadrupole_coupling_size_MHz": 791, "highest_NQR_line_MHz": 165}, "Pd": {"Vzz_1e21_V_per_m2": 0.0}, "Au": {"Vzz_1e21_V_per_m2": 0.0}}}, "structure": {"cell": {"a": 5.188}, "sites": [["Ta", "6f", 0.2486, 0, 0.5], ["Pd", "1a", 0, 0, 0], ["Au", "1b", 0.5, 0.5, 0.5]], "relaxed_in": "r²SCAN", "starting_structure": "a guess, made by putting other elements into a structure that a learned potential had relaxed, and scaling its cell"}, "ground_state": {"method": "r²SCAN", "program": "dft", "energy_above_hull_meV_per_atom": 54, "magnetic_order": "none"}, "notes_on_the_results": {"notes": ["By Löwdin's projections, Ta's d orbitals hold 4.13 electrons, and dxy + dx²−y² − (dxz + dyz)/2 − dz² is −0.32, with z along the axis of Vzz. These counts move charge from anions to cations, so they compare only between sites with like neighbours, and to about 0.03 electron. A positive imbalance makes Vzz more positive, but uneven p orbitals, which aren't counted, often outweigh it."]}, "run_times": {"this_property": ["r²SCAN single point with electric field gradients (8 atoms, 2,662 k-points): 9 s on 16 vCPUs (AMD EPYC).", "r²SCAN single point with electric field gradients (8 atoms, 1,372 k-points): 15 s on 4 vCPUs (AMD EPYC).", "r²SCAN single point (8 atoms, 686 k-points): 13 s on 4 vCPUs (AMD EPYC).", "Together these used 4.3 vCPU-minutes."]}}